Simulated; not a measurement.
{"formula": "NpS2Br2", "space_group": "C2/m", "property": "relaxed structure and formation energy", "method": {"name": "r²SCAN+rVV10", "program": "dft", "known_error": "On compounds of Pa to Cm in our tests, with or without rVV10, it missed over 50 measured formation enthalpies by 0.07 to 0.08 eV per atom and 147 volumes by 2.2% on average."}, "notes": ["A learned potential took the relaxation's first steps, and DFT finished it. No distortion of lower symmetry was looked for, except any that an order of spins or orbitals brings, so the crystal may be unstable against one.", "The values with spin–orbit coupling rest on a further run, with no atom moved and the spins started along c. All the others leave it out. With Pa to Cm we haven't tested the coupling's effect on the formation energy against measurement, and it can differ much between functionals and between programs.", "The hull is built from a list of measured and predicted phases of these elements, in the same method. Most of those were relaxed by a learned potential and then loosely by DFT, which in a few left the potential's cell as it was.", "In our tests the cohesive energies of Th to Cm missed by up to 1 eV per atom.", "A label such as S1 counts that element's sites, in the structure's order.", "Our list of phases has no other structure of this formula, so none was compared.", "A partly filled 5f shell has several states in r²SCAN, and a calculation can end in one that is up to 0.1 eV per atom above the lowest, with another gap and another ranking of the magnetic orders.", "The moments on neptunium are the spins alone, without the orbital moment, which opposes the spin and is usually as large or larger. The real moments on neptunium, and their order, may be quite different, or they may vanish.", "Neptunium has no stable isotope, so this crystal is radioactive.", "Its gap is called direct or indirect in the zone of the magnetic cell, which is twice as large as the crystal's primitive cell and folds its bands. r²SCAN puts the filled 5f levels of neptunium too high and the empty ones too low, so the real gap may be much wider than r²SCAN's, as it was by 1.5 to 2 eV in our tests of three dioxides.", "r²SCAN+rVV10 can choose the wrong magnetic order, or give one to a crystal that really has none."], "structure": {"cell": {"a": 7.076, "b": 12.891, "c": 6.97, "beta": 112.5}, "sites": [["Np", "4g", 0, 0.145, 0], ["S", "4i", 0.1184, 0, 0.3146], ["S", "4i", 0.3085, 0, 0.1551], ["Br", "8j", 0.2415, 0.1942, 0.753]], "relaxed_in": "r²SCAN+rVV10", "before_relaxation": {"source": "a calculated one from the Alexandria database", "space_group": "C2/m", "cell": {"a": 7.308, "b": 12.564, "c": 7.677, "beta": 108.14}, "sites": [["Np", "4g", 0, 0.1491, 0], ["S", "4i", 0.102, 0, 0.278], ["S", "4i", 0.2865, 0, 0.1251], ["Br", "8j", 0.2408, 0.1986, 0.7704]]}}, "values": {"formation_energy_eV_per_atom": -1.387, "energy_above_hull_meV_per_atom": 33, "cohesive_energy_eV_per_atom": 4.19, "band_gap_eV": 1.03, "gap_is_direct": false, "least_direct_gap_eV": 1.06, "density_g_per_cm3": 5.21, "volume_Å3_per_atom": 29.37, "magnetic_order": "antiferromagnetic", "kind_of_order_is_decided_in_this_method": true, "net_moment_μB_per_formula_unit": 0.0, "formation_energy_with_spin_orbit_eV_per_atom": -1.372, "band_gap_with_spin_orbit_eV": 0.96, "dimensions_of_bonding": 2, "is_polar": false, "nearest_neighbours_Å": {"S–S": 2.05, "Np–S": 2.76, "Np–Br": 2.86}, "neighbours": {"Np": "4 S at 2.76 Å and 4 Br (2 at 2.86 and 2 at 2.92 Å)", "S1": "1 S at 2.05 Å and 2 Np at 2.76 Å", "S2": "1 S at 2.05 Å and 2 Np at 2.76 Å", "Br": "2 Np at 2.86 and 2.92 Å (101° apart)"}, "shortest_distances_of_other_pairs_Å": {"Np–Np": 3.74}, "lowest_mixture_of_other_formulas": [{"formula": "NpBr3", "space_group": "P6_3/m", "share_of_atoms": 0.533, "formation_energy_eV_per_atom": -1.952, "structure_is_from": "the Materials Project"}, {"formula": "NpS3", "space_group": "P2_1/m", "share_of_atoms": 0.267, "formation_energy_eV_per_atom": -1.421, "structure_is_by_analogy": true}, {"formula": "S", "share_of_atoms": 0.2}], "energy_above_that_mixture_meV_per_atom": 33}, "notes_on_the_results": {"notes": ["Through its 4 S and 4 Br, Np shares a face with 1 Np, and edges with 2 Np.", "The strongest bonds, judged by their lengths, form layers, and the shortest contact between those is S–S at 3.58 Å.", "The formation energy is relative to α-Np, orthorhombic S₈ and solid Br₂.", "In its magnetic order, a distortion strains the crystal by up to 0.3% and shifts atoms by up to 0.03 Å, which is averaged out in the structure that is given. Before that averaging, Np has 4 S at 2.74 to 2.78 Å."]}, "run_times": {"relaxation_and_ground_state": ["The learned potential PET-OMat, first guess at the structure, which DFT may not use (10 atoms): 7 s on 4 vCPUs (AMD EPYC).", "r²SCAN+rVV10 single point, 5 runs (10 atoms, spin-polarised): from 60 s (48 k-points, light settings) to 2.8 min (30 k-points) on 4 vCPUs (Intel Xeon), summing to 7.3 min.", "r²SCAN+rVV10 single point, 18 runs (spin-polarised): from 18 s (20 atoms, 20 k-points, light settings) to 5.0 min (20 atoms, 72 k-points, light settings) on 16 vCPUs, summing to 15 min.", "r²SCAN+rVV10 relaxation, 6 runs (spin-polarised): from 59 s (10 atoms, 135 k-points, 2 steps) to 5.6 min (10 atoms, 4×4×4 k-mesh, 13 steps) on 16 vCPUs, summing to 17 min.", "r²SCAN+rVV10 single point with band energies, 4 runs (20 atoms, spin-polarised): from 90 s (80 k-points, bands at 73 k-points) to 3.1 min (80 k-points, bands at 69 k-points) on 16 vCPUs, summing to 9.3 min.", "r²SCAN+rVV10+SOC single point with band energies (20 atoms, 12 k-points, bands at 14 k-points): 3.8 min on 16 vCPUs (AMD EPYC).", "Together these used 12 vCPU-hours."]}}